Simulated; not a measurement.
{"formula": "MgVP2O7", "space_group": "P-1", "property": "Bader charges", "method": {"name": "r²SCAN+U (U = 1 eV on V), with Bader's analysis of the density", "program": "our DFT code", "known_error": "In our tests on over 100 crystals, our DFT code's and VASP's mean charges of an element differed by 0.01 e in the median, and by about 0.3 e at most, in perchlorates, where our DFT code's match a calculation with all the electrons."}, "notes": ["Sites are numbered by element in the order of the structure's list, and are given only where an element's atoms differ by 0.05 e or more.", "A Bader charge is not an oxidation state: in a salt it's usually smaller, and in an alloy it also counts how the atoms share the space.", "Our own script averages the atoms' charges, and gives any maximum of the density on a bond between two like atoms of a non-metal or metalloid to those atoms.", "The remaining notes are on the crystal's structure and ground state.", "In our tests on oxides, the gap in r²SCAN with a U missed measured ones by 0.5 eV on average, and was about as often too wide as too narrow.", "r²SCAN+U can choose the wrong magnetic order, or give one to a crystal that really has none."], "caution": "The crystal's structure or ground state is in some doubt; see the notes after the results.", "values": {"mean_charges_e": {"Mg": 1.79, "V": 1.59, "P": 3.88, "O": -1.59}, "charges_of_unlike_sites_e": {"O1": -1.63, "O2": -1.62, "O3": -1.59, "O4": -1.6, "O5": -1.56, "O6": -1.59, "O7": -1.56}, "mean_basin_volumes_Å3": {"Mg": 5.4, "V": 10.6, "P": 2.7, "O": 14.3}}, "structure": {"cell": {"a": 6.389, "b": 6.489, "c": 6.593, "alpha": 82.26, "beta": 64.42, "gamma": 80.69}, "sites": [["Mg", "2i", 0.2045, 0.1483, 0.3583], ["V", "2i", 0.3886, 0.3323, 0.7288], ["P", "2i", 0.1397, 0.6219, 0.194], ["P", "2i", 0.2678, 0.8409, 0.7448], ["O", "2i", 0.0966, 0.7608, 0.9889], ["O", "2i", 0.1031, 0.9359, 0.6372], ["O", "2i", 0.1083, 0.357, 0.6191], ["O", "2i", 0.2268, 0.3979, 0.1204], ["O", "2i", 0.3059, 0.7312, 0.234], ["O", "2i", 0.425, 0.9909, 0.7539], ["O", "2i", 0.4275, 0.6508, 0.6311]], "relaxed_in": "r²SCAN+U (U = 1 eV on V)", "starting_structure": "a calculated one from the Materials Project"}, "ground_state": {"method": "r²SCAN+U", "program": "our DFT code", "energy_above_hull_meV_per_atom": 47, "magnetic_order": "ferromagnetic", "kind_of_order_is_decided_in_this_method": false}, "notes_on_the_results": {"notes": ["The remaining notes are on the crystal's structure and ground state.", "Another structure of this formula, one from the Materials Project in space group P2_1/c, lies 37 meV per atom below the crystal.", "The magnetic order is undecided, since the lowest states are too close to rank with confidence.", "The gap depends on the order: in r²SCAN+U and on the same k-points, another state, with opposed spins and no net moment, has a gap that is 0.11 eV wider."]}, "run_times": {"this_property": ["Our DFT code, r²SCAN+U single point with Bader charges (22 atoms, 192 k-points, spin-polarised): 51 s on 16 vCPUs (AMD EPYC)."]}}